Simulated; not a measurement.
{"formula": "BaZr2F10", "space_group": "C2/c", "property": "Seebeck coefficient against doping and temperature", "of": {"carriers": "holes"}, "method": {"name": "Boltzmann equation at a constant relaxation time, on HSE06's bands with spin–orbit coupling, as our own script fitted them to its levels and r²SCAN's", "program": "The DFT code and BoltzTraP2 26.3.1", "known_error": "In our only tests with gaps over 1 eV in r²SCAN, on three oxides and TiCoSb, whose gaps reach 2.2 eV, it fell short of all 14 measured coefficients, typically by a third. Our checks add no k-points between the lines that a note describes, so a value can occasionally be off by several times what they show, above all where many bands cross near an edge, as in a supercell."}, "notes": ["Each mass is that of one parabolic band with as many holes and the same conductivity or Seebeck coefficient.", "The values without an axis are for grains of all orientations side by side. In so low a symmetry the axes are the conductivity's principal ones, which are found anew at each doping and temperature.", "While one sign of carrier conducts, the coefficient depends on how the relaxation time changes with energy, and not on its length. The second set of values has scattering in proportion to the density of states, which in doped crystals missed measurements by more, nearly always falling short, and sometimes had the wrong sign.", "The highest power factor is sought among the dopings of 10¹⁷ to 10²¹ per cm³ that give the coefficient the carriers' own sign, and leave the Fermi level within 0.5 eV of the gap.", "Doping only moves the Fermi level in the static crystal's bands, which is crude at 10²¹ per cm³. Phonon drag and polarons are left out, and whether the crystal can be so doped or so heated isn't calculated.", "The remaining notes are on the crystal's structure and ground state.", "The gap of a halide in r²SCAN is typically 25 to 35% too narrow, by our tests."], "caution": "Some of these results are doubtful; see the notes after them.", "values": {"net_doping_per_cm3": [1e+18, 1e+19, 1e+20, 1e+21], "seebeck_coefficient_microvolt_per_K": {"300 K": [781, 583, 384, 182], "600 K": [842, 643, 445, 248], "900 K": [883, 684, 486, 289]}, "seebeck_coefficient_with_scattering_by_density_of_states_microvolt_per_K": {"300 K": [786, 587, 388, 184], "600 K": [839, 640, 442, 244], "900 K": [889, 690, 492, 296]}, "seebeck_coefficient_by_axis_microvolt_per_K": {"best conducting": {"300 K": [783, 585, 386, 182], "600 K": [null, null, null, null], "900 K": [null, null, null, null]}, "second": {"300 K": [758, 559, 361, 170], "600 K": [945, 746, 549, 357], "900 K": [992, 794, 596, 397]}, "third": {"300 K": [786, 587, 389, 200], "600 K": [880, 682, 484, 292], "900 K": [916, 718, 519, 322]}}, "conductivity_over_relaxation_time_1e18_per_ohm_m_s": {"300 K": [0.0011, 0.011, 0.11, 1.0], "600 K": [null, null, null, null], "900 K": [null, null, null, null]}, "conductivity_over_relaxation_time_by_axis_1e18_per_ohm_m_s": {"best conducting": {"300 K": [0.0029, 0.029, 0.28, 2.6], "600 K": [null, null, null, null], "900 K": [null, null, null, null]}, "second": {"300 K": [0.00027, 0.0027, 0.026, 0.21], "600 K": [0.00019, 0.0019, 0.019, 0.19], "900 K": [0.00025, 0.0025, 0.025, 0.25]}, "third": {"300 K": [0.0002, 0.002, 0.02, 0.17], "600 K": [0.00019, 0.0019, 0.019, 0.18], "900 K": [0.00017, 0.0017, 0.017, 0.17]}}, "fermi_level_below_the_valence_band_top_eV": {"300 K": [-0.2, -0.14, -0.08, -0.01], "600 K": [-0.43, -0.31, -0.19, -0.07], "900 K": [-0.68, -0.5, -0.33, -0.14]}, "conductivity_mass_in_electron_masses": {"300 K": [25, 25, 26, 28], "600 K": [null, null, null, null], "900 K": [null, null, null, null]}, "seebeck_mass_in_electron_masses": {"300 K": [9.3, 9.3, 9.2, 8.2], "600 K": [7.4, 7.4, 7.4, 7.2], "900 K": [6.8, 6.8, 6.8, 6.7]}, "highest_power_factor_over_relaxation_time_1e10_W_per_m_K2_s": {"300 K": 3.4, "600 K": null, "900 K": null}, "doping_at_that_power_factor_per_cm3": {"300 K": 9e+20, "600 K": null, "900 K": null}, "seebeck_coefficient_at_that_power_factor_microvolt_per_K": {"300 K": 196, "600 K": null, "900 K": null}, "gap_of_these_bands_eV": 8.29}, "structure": {"cell": {"a": 6.074, "b": 15.644, "c": 8.779, "beta": 106.65}, "sites": [["Ba", "4e", 0, 0.0699, 0.25], ["Zr", "8f", 0.1874, 0.3447, 0.0972], ["F", "4e", 0, 0.2988, 0.25], ["F", "4e", 0, 0.7987, 0.25], ["F", "8f", 0.1121, 0.3602, 0.5636], ["F", "8f", 0.1487, 0.2068, 0.0701], ["F", "8f", 0.194, 0.0552, 1.0001], ["F", "8f", 0.2412, 0.4328, 0.2663]], "relaxed_in": "r²SCAN", "starting_structure": "a measured one from the Crystallography Open Database"}, "ground_state": {"method": "r²SCAN", "program": "dft", "energy_above_hull_meV_per_atom": 14, "magnetic_order": "none"}, "notes_on_the_results": {"notes": ["The holes are so heavy that they may hop rather than move in bands, which the calculation assumes.", "The bands are r²SCAN's, corrected by a fit to HSE06's own levels at 36 k-points. Near the edges the fit misses a point that is left out of it by about 2 meV, on average.", "The bands have a gap of 8.29 eV, against a gap of 6.78 eV in r²SCAN with spin–orbit coupling.", "Within 0.3 eV of their top, the valence bands have maxima at the zone-boundary point k = (0.5, 0.5, 0) (one valley), at the zone-boundary point k = (0, 0, 0.5) (one valley, 0.07 eV lower), at the zone-boundary point k = (0.5, 0.5, −0.5) (one valley, 0.11 eV lower), at the zone-boundary point k = (0, 1, 0.5) (one valley, 0.12 eV lower) and further off at other points. Here k is in the reciprocal axes of the conventional cell. Valleys with a barrier of under 15 meV between them count as one. Where two bands cross, the interpolation can make the crossing look like a valley.", "The sums count the calculated bands' states within 1.2 eV of the band edges, with BoltzTraP2's limit on the Fermi function's argument (fd._FD_XMAX) set to 60. For the second set, our script finds the mean squared velocity at each energy in bins of 0.005 meV, on up to eight randomly shifted k-meshes.", "BoltzTraP2 interpolated the bands from 205 k-points that symmetry leaves distinct, and misses further points near the edges by about 2 meV. The crystal's lattice planes lie up to 8.4 Å apart, so each k-point near a band edge was put on a line of 16 across the zone, at right angles to those planes. As a check, the sums were repeated with lines of half as many, and with a Fourier series that is smoother from one line to the next, each time with other random shifts. That changes the given tables of Seebeck coefficients and conductivities by 5% or less, with a coefficient's size taken as at least 86 μV/K and at most 500. Any that it changes by over 5%, or doesn't give, is null, as is an axis's coefficient wherever its conductivity is. So is any mass or power factor that rests on one, or itself changes by over 10%, or whose best doping isn't settled."]}, "run_times": {"this_property": ["r²SCAN+SOC single point with band energies, 4 runs (26 atoms, 24 k-points): from 21 s (bands at 6 k-points) to 66 s (bands at 66 k-points) on 16 vCPUs (AMD EPYC), summing to 2.7 min.", "Gaussian-process model of a hybrid's correction to the bands, 3 runs: 1 to 2 s each on 4 vCPUs (AMD EPYC), summing to 5 s.", "HSE06+SOC single point with band energies, 4 runs (26 atoms, 12 k-points, light settings): from 78 s (bands at 6 k-points) to 1.8 min (bands at 9 k-points) on 32 vCPUs (AMD EPYC), summing to 6.2 min.", "r²SCAN+SOC single point with band energies, 2 runs (26 atoms, 24 k-points, bands at 67 k-points): 59 s to 3.5 min each on 16 vCPUs (Intel Xeon).", "BoltzTraP2, band interpolation and Boltzmann transport, 3 runs (26 atoms, 34 bands): from 32 s to 50 s (both of those: 205 irreducible k-points) on 4 vCPUs (AMD EPYC), summing to 2.1 min.", "BoltzTraP2, band interpolation and search for valleys (26 atoms, 34 bands, 77 irreducible k-points): 3 s on 4 vCPUs (AMD EPYC).", "Together these used 5.4 vCPU-hours."]}}